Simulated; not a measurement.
{"formula": "Y2CrPt9", "space_group": "P4/mmm", "property": "altermagnetism and spin splitting", "method": {"name": "r²SCAN", "program": "dft", "known_error": "Its classing of a given order agreed with a second analysis for all 137 antiferromagnets in our tests, so it is as sure as the calculated order and structure."}, "notes": ["In the calculated order, spins are opposed in half of the Cr–Cr pairs at 4.04 Å and in all at 5.72 Å. The real crystal's pattern can be another.", "The values leave out spin–orbit coupling.", "The remaining notes are on the crystal's structure and ground state.", "r²SCAN puts the magnetic metals Cr, Fe and Co too low in energy beside many of their compounds, so one that has been made can seem unstable, most of all where that element is among its competing phases.", "r²SCAN can give a metal moments that are too large, or that the real one lacks, and can choose the wrong order."], "structure": {"cell": {"a": 4.045, "c": 12.062}, "sites": [["Y", "2g", 0, 0, 0.3286], ["Cr", "1a", 0, 0, 0], ["Pt", "1c", 0.5, 0.5, 0], ["Pt", "2e", 0, 0.5, 0.5], ["Pt", "2h", 0.5, 0.5, 0.3271], ["Pt", "4i", 0, 0.5, 0.1533]], "relaxed_in": "r²SCAN", "starting_structure": "a calculated one from the Alexandria database"}, "values": {"is_altermagnet": false, "largest_spin_moment_within_a_sphere_μB": 3.19}, "ground_state": {"method": "r²SCAN", "program": "dft", "energy_above_hull_meV_per_atom": 30, "magnetic_order": "antiferromagnetic"}, "notes_on_the_results": {"notes": ["It isn't an altermagnet, since a translation takes one spin's atoms to the other's, which makes the two spins' bands the same at every k-point. None of the orders that were searched is one."]}}